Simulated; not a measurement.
{"formula": "Y5GaS5", "space_group": "C2/m", "property": "electric field gradients and quadrupole couplings", "method": {"name": "r²SCAN", "program": "dft", "known_error": "In our tests on 74 crystals, 83 quadrupole couplings of various elements lay typically 10% from the measured ones, and within 25% four times in five, though small ones can be far off."}, "notes": ["The gradients are for atoms at rest. Vzz is the tensor's principal value of largest size. A coupling is the size of eQVzz/h, for the isotope's tabulated quadrupole moment Q (Stone, IAEA, INDC(NDS)-0833, 2021). A site's number counts its element's sites in the structure's order."], "caution": "Some of these results are doubtful; see the notes after them.", "values": {"sites": {"Y1": {"Vzz_1e21_V_per_m2": -9.03, "asymmetry": 0.22}, "Y2": {"Vzz_1e21_V_per_m2": -4.83, "asymmetry": 0.09}, "Y3": {"Vzz_1e21_V_per_m2": -5.17, "asymmetry": 0.81}, "Ga": {"Vzz_1e21_V_per_m2": -1.21, "asymmetry": 0.34, "Vzz_axis": "towards a neighbouring Y", "isotope": "69Ga", "quadrupole_coupling_size_MHz": 5.02, "highest_NQR_line_MHz": 2.56}, "S1": {"Vzz_1e21_V_per_m2": -2.69, "asymmetry": 0.67, "isotope": "33S", "quadrupole_coupling_size_MHz": 4.52, "highest_NQR_line_MHz": 2.43}, "S2": {"Vzz_1e21_V_per_m2": -1.8, "asymmetry": 0.15, "isotope": "33S", "quadrupole_coupling_size_MHz": 3.02, "highest_NQR_line_MHz": 1.52}, "S3": {"Vzz_1e21_V_per_m2": -1.8, "asymmetry": 0.22, "isotope": "33S", "quadrupole_coupling_size_MHz": 3.01, "highest_NQR_line_MHz": 1.52}}}, "structure": {"cell": {"a": 12.636, "b": 5.586, "c": 7.952, "beta": 108.47}, "sites": [["Y", "2a", 0, 0, 0], ["Y", "4i", 0.3349, 0, 0.6631], ["Y", "4i", 0.3397, 0, 0.1756], ["Ga", "2b", 0, 0.5, 0], ["S", "2d", 0, 0.5, 0.5], ["S", "4i", 0.1747, 0, 0.3328], ["S", "4i", 0.1737, 0, 0.8429]], "relaxed_in": "r²SCAN", "starting_structure": "a calculated one from the Alexandria database"}, "ground_state": {"method": "r²SCAN", "program": "dft", "energy_above_hull_meV_per_atom": 66, "magnetic_order": "none"}, "notes_on_the_results": {"notes": ["At Ga, a coarser mesh of k-points changes the gradient by 6%.", "By Löwdin's projections, Ga's p orbital along the axis of Vzz holds 0.96 electrons, and the two across it 0.93 each on average. These counts move charge from anions to cations, so they compare only between sites with like neighbours, and to about 0.03 electron. In our tests an imbalance of under 0.2 electron followed the gradient poorly.", "At Y1, Y2, Y3, S1, S2 and S3, a coarser mesh of k-points may change the gradient by up to a quarter, or by 0.04 × 10²¹ V/m² where it is small.", "Where the asymmetry is near 1, Vzz's sign and axis say little."]}, "run_times": {"this_property": ["r²SCAN single point with electric field gradients, 2 runs (11 atoms): 10 s (784 k-points) and 12 s (405 k-points) on 16 vCPUs.", "r²SCAN single point (11 atoms, 405 k-points): 17 s on 16 vCPUs (Intel Xeon).", "Together these used 10 vCPU-minutes."]}}